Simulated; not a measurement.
{"formula": "Mo3Mn3N", "space_group": "Fd-3m", "property": "relaxed structure and formation energy", "method": {"name": "r²SCAN", "program": "dft", "known_error": "On magnetic metals in our tests, it missed measured formation enthalpies by 0.08 eV per atom and volumes by 2% on average. Its competing phases and elements may have used any of our builds. Put on one zero, their energies agreed within 0.13 meV per atom in nine of ten, but about one magnetic run in fifty ended in another state."}, "notes": ["A learned potential took the relaxation's first steps, and DFT finished it. No distortion of lower symmetry was looked for, except any that an order of spins or orbitals brings, so the crystal may be unstable against one.", "The hull is built from a list of measured and predicted phases of these elements, in the same method. Most of those were relaxed by a learned potential and then loosely by DFT, which in a few left the potential's cell as it was.", "In our tests the cohesive energies of 22 transition metals missed by 0.4 eV per atom on average, and a compound carries its elements' errors in proportion.", "The states at the Fermi level are averaged over about 0.1 eV.", "A label such as Mn1 counts that element's sites, in the structure's order.", "The formation energy is relative to bcc Mo, antiferromagnetic δ-Mn (lower in r²SCAN than its usual form) and N₂ molecules.", "Our list of phases has no other structure of this formula, so none was compared.", "r²SCAN can give a metal moments that are too large, or that the real one lacks, and can choose the wrong order.", "r²SCAN's large moments on Mn made several metals' volumes over 5% too large in our tests."], "values": {"formation_energy_eV_per_atom": -0.182, "energy_above_hull_meV_per_atom": 34, "cohesive_energy_eV_per_atom": 4.66, "band_gap_eV": 0.0, "states_at_fermi_level_per_eV_per_atom": 0.4, "unenhanced_sommerfeld_coefficient_mJ_per_K2_per_mol_of_atoms": 0.95, "density_g_per_cm3": 8.65, "volume_Å3_per_atom": 12.8, "magnetic_order": "ferrimagnetic", "kind_of_order_is_decided_in_this_method": true, "net_moment_μB_per_formula_unit": 2.46, "dimensions_of_bonding": 3, "is_polar": false, "nearest_neighbours_Å": {"Mo–N": 2.12, "Mn–Mn": 2.45}, "neighbours": {"Mo": "2 N at 2.12 Å (140° apart), 6 Mn (2 at 2.66 and 4 at 2.89 Å) and 8 Mo (4 at 2.98 and 4 at 3.02 Å)", "Mn1": "6 Mn at 2.45 Å and 6 Mo at 2.89 Å [icosahedron]", "Mn2": "6 Mn (3 at 2.45 and 3 at 2.68 Å) and 6 Mo (3 at 2.66 and 3 at 2.89 Å) [icosahedron]", "N": "6 Mo at 2.12 Å [NMo₆ octahedron]"}, "lowest_mixture_of_other_formulas": [{"formula": "Mn4N", "space_group": "Pm-3m", "share_of_atoms": 0.429, "formation_energy_eV_per_atom": -0.31, "structure_is_from": "the Materials Project"}, {"formula": "Mo", "share_of_atoms": 0.429}, {"formula": "Mn3N2", "space_group": "I4/mmm", "share_of_atoms": 0.143, "formation_energy_eV_per_atom": -0.585, "structure_is_from": "the Materials Project"}], "energy_above_that_mixture_meV_per_atom": 34}, "structure": {"origin_choice": 2, "cell": {"a": 11.274}, "sites": [["Mo", "48f", 0.4358, 0.125, 0.125], ["Mn", "16c", 0, 0, 0], ["Mn", "32e", 0.209, 0.209, 0.209], ["N", "16d", 0.5, 0.5, 0.5]], "relaxed_in": "r²SCAN", "before_relaxation": {"source": "a calculated one from the Alexandria database", "space_group": "Fd-3m", "origin_choice": 2, "cell": {"a": 11.08}, "sites": [["Mo", "48f", 0.4256, 0.125, 0.125], ["Mn", "16c", 0, 0, 0], ["Mn", "32e", 0.2035, 0.2035, 0.2035], ["N", "16d", 0.5, 0.5, 0.5]]}}, "notes_on_the_results": {"notes": ["The relaxed crystal is itself among the listed phases, one built by analogy with a form of Mo₃Fe₃N."]}, "run_times": {"relaxation_and_ground_state": ["The learned potential PET-OMat, first guess at the structure, which DFT may not use (28 atoms): 9 s on 4 vCPUs (AMD EPYC).", "r²SCAN single point (28 atoms, 3×3×3 k-mesh, spin-polarised): 12 min on 4 vCPUs (Intel Xeon).", "r²SCAN relaxation, 4 runs (spin-polarised): from 34 s (28 atoms, 5×5×5 k-mesh, 8 steps) to 3.9 min (28 atoms, 5×5×5 k-mesh, 7 steps) on 16 vCPUs, summing to 7.7 min.", "r²SCAN single point, 31 runs (spin-polarised): from 7 s (28 atoms, 5×5×5 k-mesh, light settings) to 4.3 min (56 atoms, 150 k-points) on 16 vCPUs, summing to 32 min.", "r²SCAN single point with band energies, 3 runs (28 atoms, 7×7×7 k-mesh, spin-polarised): from 45 s (bands at 11 k-points) to 78 s (bands at 27 k-points) on 16 vCPUs (Intel Xeon), summing to 3.1 min.", "Together these used 12 vCPU-hours."]}}